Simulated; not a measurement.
{"property": "migration barrier of a dopant or an impurity", "host": "GeO2", "host_structure": "rutile", "guest": "W", "defect": "interstitial W", "charge": 6, "unpaired_electrons": 0, "choice_of_charge": "A rough first look in r²SCAN tried the charges +6, +5, +4, +3 and +2. This one was taken as the lowest of those over part of the gap. It needn't be the stable one at a given Fermi level.", "definition": "The highest point of the lowest path that was found on which the guest can travel without end in at least one direction, counted from the defect's lowest form (a form is a relaxed local minimum), at a fixed charge and spin. As for diffusion in equilibrium, the path needn't pass through that form, though a guest that starts there has to get out of it first. The guest may take a host atom's site while that atom stays beside it (within 3.3 Å for the lowest form, unless the path has a lower one, and about 4.7 Å on the way, or 0.3 Å more in the larger cell). It leaves out the energy to form the defect, and any trapping at others.", "method": "Plane-wave PAW DFT in our DFT code, on the host's r²SCAN lattice, with the supercell fixed and all atoms free. Forms were relaxed from many starts and joined by climbing-image elastic bands, in r²SCAN at 420 eV, in 96 sites with one mean-value k-point. The search then went on from its low forms and hops in 288 sites with one mean-value k-point. In all it took 137 relaxations and 109 bands in r²SCAN. r²SCAN's barrier is from single points on the deciding structures, at 520 eV with 2×2×2 k-points. HSE06's adds to each of those the change from r²SCAN to HSE06 in the 96-site cell, where both relaxed the forms and the bands. HSE06 had no search of its own. The barrier has no spin polarisation. Single points at 420 eV, with the searches' k-points, then tested the lowest form and the highest saddle against r²SCAN's triplet and, if that lay under 2.5 eV above, against a start with opposite spins. Warnings about magnetism can come from those. A charged cell has a uniform background, and no correction, which would nearly cancel in a barrier. There is no zero-point, thermal, spin–orbit or added dispersion term.", "known_errors": "Against measured barriers of interstitials, r²SCAN missed 13 in covalent semiconductors, mostly silicon, by 0.11 eV on average (at worst 0.75 too low); 5 of H, Li and He in TiO₂, SnO₂ and In₂O₃ by 0.42 eV on average (at worst 1.15 too low); and 10 loosely measured ones, most in nitrides, by 0.43 eV on average (at worst 1.15 too low). HSE06 did about as well. None was of a halogen or in HfO₂, ZrO₂ or Al₂O₃, and a measured barrier can include trapping or be along a harder direction. The search can miss a lower form or path. A second one, with other random starts and twice the effort, moved 3 of 97 barriers by over 0.1 eV. VASP, on the same structures, came within 0.02 eV of 18 r²SCAN barriers of closed-shell defects in hosts with a gap, on average, and 0.11 at worst.", "doubts": ["Some of these results are doubtful; see the notes after them."], "migration_barrier_eV": {"r2SCAN": 1.86, "HSE06": 1.82}, "r2SCAN_barrier_is_for_travel": "along [0 0 1]", "directions": {"about": "These are r²SCAN's as relaxed, and those by extent count from form A. Directions and planes are in the conventional cell, and stand for their equivalents, which together may span more dimensions than one path does. All but the lowest had a lighter search, and so are upper bounds.", "r2SCAN_barriers_by_extent_of_travel_eV": {"along [0 0 1]": 1.86, "in all three dimensions": 1.97}, "if_it_never_rests_on_a_host_site": {"r2SCAN_barrier_eV": 1.17, "from_a_form_whose_r2SCAN_energy_is_eV": 0.69, "which_is": "W 0.7 Å from a site of Ge, with a displaced Ge atom 2.8 Å from it. Nearest to the guest are 3 O at 1.78 to 1.81 Å and 3 O at 2.11 to 2.20 Å."}}, "path": {"about": "Structures and energies here are r²SCAN's as relaxed, before the final single points, and energies count from form A. A letter stands for all of a form's copies by symmetry, and a hop may be taken either way. Up to five of the lowest forms are listed, with those on the path. Other atoms than those named may lie well off their sites.", "forms": {"A": {"r2SCAN_energy_eV": 0.0, "is": "W 0.4 Å from a site of Ge, with a displaced Ge atom 3.0 Å from it. Nearest to the guest are 6 O at 1.78 to 2.13 Å."}, "B": {"r2SCAN_energy_eV": 0.56, "is": "W 0.4 Å from a site of Ge, with a displaced Ge atom 3.0 Å from it. Nearest to the guest are 6 O at 1.79 to 2.13 Å."}, "C": {"r2SCAN_energy_eV": 0.69, "is": "W 0.7 Å from a site of Ge, with a displaced Ge atom 2.8 Å from it. Nearest to the guest are 3 O at 1.78 to 1.81 Å and 3 O at 2.11 to 2.20 Å."}, "D": {"r2SCAN_energy_eV": 1.03, "is": "W between the sites. Nearest to the guest are 4 O at 1.79 to 1.91 Å and 2 O at 2.20 Å."}, "E": {"r2SCAN_energy_eV": 1.3, "is": "W between the sites. Nearest to the guest are 6 O at 1.85 to 1.94 Å."}, "F": {"r2SCAN_energy_eV": 1.63, "is": "W between the sites. Nearest to the guest are 4 O at 1.75 to 1.85 Å and 1 O at 2.09 Å."}, "G": {"r2SCAN_energy_eV": 1.66, "is": "W between the sites. Nearest to the guest are 5 O at 1.75 to 1.99 Å."}}, "hops": [{"hop": 1, "between": ["D", "G"], "largest_moves": "Ge by 1.1 Å", "r2SCAN_energies_along_it_eV": [1.03, 1.27, 1.86, 1.73, 1.66], "is_the_highest": true}, {"hop": 2, "between": ["G", "F"], "largest_moves": "W by 1.0 Å", "r2SCAN_energies_along_it_eV": [1.66, 1.74, 1.78, 1.71, 1.63]}, {"hop": 3, "between": ["D", "F"], "largest_moves": "Ge by 1.0 Å", "r2SCAN_energies_along_it_eV": [1.03, 1.25, 1.75, 1.67, 1.63]}], "a_sequence_of_hops_that_repeats": [1, 2, 3], "at_the_highest_saddle": "Nearest to the guest are 5 O at 1.76 to 1.98 Å.", "r2SCAN_top_of_the_lowest_path_found_that_passes_through_A_as_relaxed_eV": 1.97}, "r2SCAN_as_relaxed_by_sites_in_the_supercell_eV": {"96": 2.73, "288": 1.86, "96, for the larger cell's form and saddle": 1.82}, "structures": {"about": "The cells are the host's r²SCAN ones. The atoms are those within 4.5 Å of the guest, in Å from it, as r²SCAN relaxed them. The saddle needn't lie beside the lowest form.", "space_group": "P4_2/mnm (136)", "conventional_cell_ang": [[4.41, 0.0, 0.0], [0.0, 4.41, 0.0], [0.0, 0.0, 2.87]], "supercell_ang": [[8.821, 8.821, 8.609], [8.821, -8.821, -8.609], [-8.821, 8.821, -8.609]], "lowest_form": ["W 0.00 0.00 0.00", "O 0.83 0.58 1.47", "O -1.46 1.10 -0.12", "O 0.73 0.58 -1.61", "O -0.98 -1.09 1.27", "O 1.10 -1.67 -0.17", "O -0.97 -1.11 -1.55", "Ge -0.16 -0.36 2.88", "O 1.19 2.68 -0.09", "Ge 0.23 -2.45 -1.61", "O 2.93 1.07 -0.10", "Ge -0.19 -0.14 -3.11", "O -1.45 1.02 2.74", "Ge 2.24 2.06 1.37", "Ge 2.19 2.05 -1.55", "Ge -2.41 1.97 1.38", "O 1.18 -1.68 2.72", "O -1.50 1.09 -2.96", "Ge -2.43 2.00 -1.58", "Ge 2.08 -2.56 1.31", "O 1.09 -1.64 -2.96", "O -1.34 -3.29 -0.21", "O -3.18 -1.67 -0.10", "O -0.99 3.22 1.33", "Ge -2.34 -2.55 1.32", "O -0.99 3.23 -1.53", "O 3.38 -1.14 1.27", "O 3.41 -1.02 -1.53", "O -3.64 0.54 1.32", "Ge -2.56 -2.59 -1.53", "O -3.65 0.55 -1.53", "O 1.25 2.76 2.77", "Ge -0.15 4.13 -0.10", "O 0.75 -3.91 1.27", "O 2.97 1.06 2.75", "O 1.23 2.76 -2.96", "O -3.21 2.76 -0.09", "O 0.75 0.52 4.21", "O 2.95 1.09 -2.95", "Ge 4.35 -0.19 -0.07", "O 0.80 -4.08 -1.53", "O -3.14 -1.66 2.74"], "highest_saddle": ["W 0.00 0.00 0.00", "O -0.64 -1.61 -0.34", "O -0.92 0.88 1.25", "O -0.78 0.80 -1.51", "O 1.24 1.51 -0.21", "O 1.57 -0.63 1.02", "O 1.57 -0.72 -1.51", "Ge 2.87 0.01 -0.23", "Ge 0.45 2.60 1.29", "O -0.53 -1.35 2.56", "Ge 0.33 -2.40 -1.76", "Ge 0.42 2.47 -1.69", "O -2.79 -0.88 1.22", "O -0.49 3.16 -0.20", "O 1.22 1.48 2.60", "Ge -1.89 -0.05 2.69", "O 1.32 -3.05 -0.30", "O -2.79 -0.86 -1.65", "Ge 0.53 -3.07 1.26", "O -0.52 -1.37 -3.04", "O -3.12 1.56 -0.21", "Ge -3.52 -0.12 -0.21", "Ge -1.85 0.01 -3.04", "O 1.23 1.45 -3.04", "Ge 2.58 0.11 2.66", "O 3.45 0.91 1.22", "O 3.44 0.90 -1.66", "O -1.09 -3.63 1.20", "Ge 2.53 0.06 -3.08", "O -0.99 -3.66 -1.66", "O -0.53 3.15 2.68", "O 3.94 -1.40 -0.21", "O -0.99 0.87 4.06", "O 1.36 -2.99 2.75", "O 1.80 3.71 1.21", "O -3.16 1.40 2.60", "O 1.75 3.68 -1.63", "O -0.54 3.12 -3.08", "O 1.66 -0.75 4.03", "O -3.20 -3.12 -0.22"]}, "notes_on_the_results": {"doubts": ["r²SCAN's barrier changed by -0.87 eV from the smaller supercell to the larger, so it may not be converged in the cell's size.", "In r²SCAN a form with the displaced host atom further from the guest, or the host further rearranged, lies up to 0.9 eV below the lowest compact form. It isn't the zero here, so the barrier may be too low by that much, or the defect may break up before it travels."]}, "warnings_in_any_run_including_those_set_aside": {"cutoff_below_recommended": "The cutoff of 420 eV is below the recommended 500 eV.", "changed_orbitals": "An atom's p, d or f electrons moved to other orbitals or atoms between two SCF runs.", "neb_end_point": "The last end point is at least 0.618 eV higher than another geometry on the same side of the energy maximum, so the barrier from this end point is underestimated.", "lost_moment": "An atom or the cell lost its initial magnetic moment."}, "run_times": ["a first look at one charge, with several r²SCAN relaxations side by side, in our DFT code (97 atoms): 441 s on 16 vCPUs (AMD EPYC).", "a stretch of the search, which is many r²SCAN relaxations and elastic bands, in our DFT code, 4 runs (97 to 289 atoms): 989 to 7,213 s each on 16 vCPUs (AMD EPYC).", "r²SCAN single point, in our DFT code, 2 runs (97 atoms): 20 to 26 s each on 16 vCPUs (AMD EPYC).", "r²SCAN single point, at the higher cutoff and on the finer mesh, in our DFT code, 5 runs (289 atoms): 339 to 430 s each on 16 vCPUs (AMD EPYC).", "relaxations in r²SCAN and then in HSE06, in our DFT code (97 atoms): 112 s on 16 vCPUs (AMD EPYC).", "elastic bands in r²SCAN and then in HSE06, with their ends' relaxations, in our DFT code, 4 runs (97 atoms): 265 to 448 s each on 16 vCPUs (AMD EPYC).", "HSE06 single point, in our DFT code (97 atoms): 61 s on 16 vCPUs (AMD EPYC).", "r²SCAN single points that test a closed shell against spin-polarised states, in our DFT code (289 atoms): 640 s on 16 vCPUs (AMD EPYC).", "r²SCAN and HSE06 single points that test a closed shell against spin-polarised states, in our DFT code, 2 runs (97 atoms): 226 to 259 s each on 16 vCPUs (AMD EPYC)."]}